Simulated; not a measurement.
{"material": "amorphous W₅₄Pt₂₄Co₁₇B₅", "nominal_atomic_percent": {"B": 5.0, "Co": 17.0, "Pt": 24.0, "W": 54.0}, "how_its_cells_were_made": "The learned potential PET-OMat-S 1.0 cooled 6 melts of about 100 atoms (starting temperature 4500 K) at 120 K/ps, with its pressure corrected to DFT's, to 45% of their starting temperature, and then to 300 K in a few ps. VASP, in r²SCAN at one k-point, with collinear spin from a ferromagnetic start, then relaxed each glass's atoms and volume at 0 K. So fast a quench leaves more disorder than a real glass has, and the composition may really crystallise or unmix.", "cell": "Number 3 of 5. One cell's values scatter about the glass's.", "atoms_in_the_cell": {"B": 5, "Co": 17, "Pt": 24, "W": 54}, "structure": {"method": "A learned potential's quench, relaxed in r²SCAN by VASP.", "cubic_cell_side_angstrom": 11.373, "positions_angstrom": {"B": [[2.09, 9.29, 4.52], [5.13, 7.7, 4.43], [1.88, 6.02, 1.77], [2.09, 11.33, 0.29], [7.44, 9.41, 6.29]], "Co": [[6.62, 9.18, 4.32], [6.38, 4.62, 8.5], [0.99, 7.97, 9.77], [8.78, 3.94, 7.89], [8.22, 1.29, 5.53], [7.61, 6.71, 8.03], [10.2, 6.42, 8.55], [0.52, 0.77, 1.71], [3.21, 7.56, 5.29], [0.04, 9.59, 5.17], [6.55, 0.22, 9.41], [10.51, 6.43, 10.88], [7.67, 7.54, 10.81], [10.67, 2.07, 0.01], [10.66, 0.29, 6.19], [1.02, 2.81, 3.09], [5.25, 7.41, 0.67]], "Pt": [[2.12, 3.14, 8.14], [3.3, 3.1, 4.15], [10.93, 5.97, 2.06], [10.54, 3.95, 9.84], [11.26, 5.5, 4.64], [6.83, 2.18, 7.64], [6.42, 4.43, 2.53], [5.93, 9.56, 10.93], [10.18, 3.46, 2.21], [0.14, 9.64, 7.76], [6.67, 0.22, 3.68], [5.19, 2.54, 1.2], [9.66, 3.3, 5.42], [1.01, 2.57, 5.65], [10.59, 0.1, 9.5], [3.68, 4.71, 1.79], [0.03, 4.67, 7.24], [9.31, 8.44, 6.76], [2.62, 9.76, 6.63], [2.39, 5.56, 3.9], [4.12, 0.76, 3.04], [5.87, 2.53, 4.64], [3.66, 1.0, 5.88], [7.96, 9.73, 2.19]], "W": [[8.68, 5.28, 3.76], [9.34, 5.88, 6.27], [8.46, 10.38, 10.79], [8.22, 5.15, 9.99], [9.52, 7.78, 3.84], [5.76, 5.05, 11.33], [10.87, 10.05, 2.74], [1.34, 5.49, 9.41], [4.02, 4.92, 8.9], [5.21, 9.75, 2.06], [3.23, 9.02, 11.19], [8.55, 1.75, 9.82], [4.5, 3.51, 6.68], [10.68, 2.19, 7.81], [4.11, 1.36, 8.59], [2.07, 10.46, 9.41], [4.96, 5.35, 4.4], [9.35, 0.66, 1.48], [6.63, 7.21, 2.69], [0.97, 4.24, 0.5], [4.23, 0.37, 11.13], [1.47, 0.65, 7.45], [2.53, 1.99, 1.45], [6.77, 0.52, 0.8], [2.93, 7.6, 8.22], [2.33, 10.13, 2.16], [9.86, 8.62, 9.56], [5.94, 2.7, 10.05], [7.25, 9.18, 8.59], [0.8, 7.43, 6.49], [3.1, 6.34, 11.1], [10.52, 1.22, 3.9], [5.35, 7.31, 9.39], [1.4, 1.56, 10.27], [9.68, 8.2, 1.04], [8.46, 5.71, 1.21], [1.01, 7.86, 0.89], [6.14, 11.26, 6.47], [8.02, 3.15, 0.55], [7.19, 7.09, 5.4], [4.22, 9.97, 4.46], [0.9, 7.73, 3.6], [0.19, 10.16, 0.12], [4.58, 10.06, 8.79], [1.59, 0.19, 4.3], [3.6, 7.62, 2.6], [3.32, 3.37, 10.76], [5.27, 8.79, 6.62], [2.45, 5.26, 6.47], [5.14, 6.24, 6.88], [8.07, 2.38, 3.23], [8.59, 11.24, 7.65], [7.11, 4.38, 6.11], [8.85, 10.38, 4.74]]}}, "density": {"method": "The volume that VASP's r²SCAN gave after the learned potential's quench.", "known_error": "Against 31 measured amorphous metals it was 3% high on average, and its root-mean-square error in a change was 9%.", "g_per_cm3": 17.7}}